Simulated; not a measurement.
{"material": "amorphous SiO₂/largely crystalline HfO₂ with an oxide layer of 75% Lu and 25% V", "family": "dipole layers between amorphous silica and largely crystalline hafnia", "design": {"dopant": "Lu", "codopant": "V", "share": 25}, "added_cations_1e14_per_cm2": {"Lu": 5.44, "V": 1.81}, "method": "Learned potentials made this structure. NEP89 quenched the two films, and PET-MAD relaxed them, and then, with every mass set to 25 u, melted the middle of the stack at 5000 K, held it at 3200 K for 4.5 ps, cooled it to 1400 K in 9 ps and then to 100 K, and relaxed it. r²SCAN at 500 eV (PAW, Γ point, dipole correction) then relaxed it for up to 12 steps, towards 0.12 eV/Å. Atoms tagged 0 stayed where the potentials put them, and those tagged 2 moved as one body. The undoped stacks' and crystalline oxides' values were calculated beforehand in the DFT code, with the same PAW files. A threshold shift is the vacuum step of a blank, which is the same stack with a layer of HfO₂, less this stack's.", "check_against_measurements": "This method missed its check: for six elements, differences between mean shifts were 0.32 V off, where 0.25 was allowed and predicting no change gives 0.44. That supports a large change's direction, and not its size. The other quantities are unchecked. No measured shift was compared for Lu. No measured shift was compared for V.", "limits": "There is no silicon channel, gate metal or fixed charge, and the layer was put at the interface by hand. The potentials have no explicit long-range electrostatics. PET-MAD's energies favour large dipoles more than r²SCAN's do, so it probably exaggerates differences between layers. The slab's free faces can set its gap. The melt's height is fixed by an assumed volume for each oxide, which the added thickness mostly repeats.", "note": "This is one small glass. Its step scatters from glass to glass by 0.6 to 1.2 V, depending on the layer, so only the mean of many is a prediction. A state's shares are as the DFT code divides it among the atoms, and another division would give other shares.", "zero_of_the_shifts": "The blank only adds HfO₂ to HfO₂, which should shift nothing, yet its vacuum step lies 0.26 ± 0.05 V from that of the stack with no layer, for an unknown cause. So the zero of these shifts is unsure by about that much, and those from the blank were mostly more negative than the measured ones. This layer's mean shift is negative from the blank and positive from the stack with no layer, so the calculation doesn't show which way it moves a threshold.", "threshold_shift_of_all_cells_V": {"mean": -0.107, "standard_error": 0.081, "cells": 127, "mean_from_the_stack_with_no_layer": 0.166}, "r2SCAN": {"vacuum_step_hafnia_less_silica_eV": -1.129, "slab_gap_eV": 2.283, "highest_filled_state_shares": {"Si": 0.0, "O": 0.94, "Hf": 0.06, "V": 0.0, "Lu": 0.0}, "lowest_empty_state_shares": {"Si": 0.01, "O": 0.29, "Hf": 0.0, "V": 0.68, "Lu": 0.01}, "threshold_shift_V": -0.031, "largest_force_left_eV_per_angstrom": 0.096, "dopants": {"Lu": {"effective_coordination_number": 5.52, "oxygen_bond_angstrom": 2.202, "share_of_its_oxygens_on_Si": 0.3, "share_of_its_oxygens_on_Hf": 0.63}, "V": {"effective_coordination_number": 4.05, "oxygen_bond_angstrom": 1.743, "share_of_its_oxygens_on_Si": 0.22, "share_of_its_oxygens_on_Hf": 0.44}}, "Si_O_Si_bridges": 40, "oxygens_on_one_Si": 16, "O_O_bonds": 0}, "structure_from_the_learned_potentials": {"cell_angstrom": [10.5, 10.5, 30.0], "elements": "Si Si O O Si O Si O Si Si O O O O O O Si O O Si O O Si O O O O O Si O O O O Si O O Si Si O O Si O Si Si O O Si Si O O O O O O Si O O O O O O O Si O O Si O Si Si O O Si O O O O O O Hf O Hf O O O Hf O O O O O O O Hf O O Hf O O O Hf O Hf Hf Hf Hf O Hf O Hf Hf O Hf O O O O O Hf O O Hf Hf O O Hf Hf O O O O O O O O O Hf Hf O O O Hf O Hf Hf O O V O Lu Lu V O Lu Lu O Lu O O O O Lu O O O O O", "tags": "0101000011100001110111100100111111100110000111000101011000111001111011102221111221112111112212221111212212212112212121122121211112111222112111121111111111111111111111", "positions_angstrom": [[4.026, 0.804, 6.409], [8.665, 4.597, 10.451], [7.85, 9.579, 5.563], [8.057, 6.052, 10.147], [6.425, 9.243, 6.321], [7.815, 1.216, 8.777], [9.622, 6.257, 6.238], [5.628, 2.714, 9.056], [1.266, 9.655, 11.332], [3.892, 8.736, 12.204], [0.868, 8.082, 11.22], [0.784, 2.546, 5.718], [5.471, 4.987, 5.769], [0.204, 5.222, 5.538], [9.85, 6.064, 7.857], [6.075, 7.67, 9.865], [7.062, 2.304, 9.677], [2.361, 1.885, 9.655], [6.724, 6.075, 7.83], [6.615, 6.24, 9.414], [10.268, 4.651, 10.102], [3.516, 3.896, 10.462], [1.95, 6.894, 10.922], [9.876, 7.841, 5.891], [8.093, 5.905, 5.729], [0.162, 10.441, 12.181], [2.8, 4.302, 5.657], [1.184, 4.244, 7.731], [6.155, 8.255, 16.323], [6.982, 1.99, 11.248], [1.602, 6.263, 9.426], [0.078, 9.211, 15.67], [4.583, 7.807, 16.373], [4.676, 4.009, 9.36], [5.633, 5.129, 10.009], [3.598, 0.368, 7.942], [8.024, 10.09, 8.686], [2.711, 2.613, 11.055], [2.693, 9.814, 12.144], [4.524, 2.376, 6.253], [1.084, 0.961, 6.021], [5.212, 10.276, 5.937], [9.383, 9.387, 6.133], [6.669, 8.638, 11.001], [8.637, 4.132, 12.013], [3.98, 8.352, 13.808], [1.238, 4.073, 6.119], [2.177, 0.593, 8.731], [4.113, 4.438, 7.91], [0.955, 5.59, 17.702], [6.049, 7.687, 5.922], [1.633, 9.984, 9.768], [2.629, 0.649, 5.541], [7.816, 9.548, 10.245], [3.384, 8.356, 15.325], [6.734, 9.429, 7.923], [9.28, 9.691, 7.738], [1.032, 0.646, 7.609], [8.02, 3.584, 9.419], [3.454, 7.539, 11.169], [1.401, 2.908, 11.907], [10.432, 10.447, 5.44], [4.257, 4.004, 6.353], [5.363, 9.304, 11.724], [4.358, 5.059, 16.401], [4.33, 2.44, 13.457], [3.054, 9.803, 16.008], [0.467, 5.274, 8.751], [1.568, 3.048, 15.049], [9.398, 6.825, 14.025], [3.743, 1.843, 12.07], [6.55, 6.152, 6.236], [5.586, 9.792, 23.748], [8.051, 8.373, 22.406], [3.036, 9.916, 23.861], [7.456, 4.338, 14.477], [1.279, 3.083, 20.125], [0.324, 1.144, 21.879], [3.679, 3.227, 17.251], [0.059, 9.944, 23.904], [9.887, 1.369, 23.552], [1.876, 8.311, 18.113], [0.286, 8.267, 21.797], [0.374, 2.006, 14.774], [9.654, 4.707, 23.419], [7.895, 2.909, 16.76], [2.264, 7.225, 15.605], [6.623, 4.958, 18.113], [3.662, 1.514, 18.386], [9.095, 4.415, 18.949], [3.147, 6.573, 23.789], [8.075, 4.521, 22.235], [5.326, 1.032, 19.584], [0.651, 3.032, 23.698], [8.52, 6.399, 23.879], [6.807, 9.977, 22.178], [1.676, 6.507, 20.118], [8.77, 5.546, 16.502], [5.453, 5.063, 21.741], [8.351, 6.338, 18.364], [5.615, 1.317, 21.943], [2.677, 10.136, 17.942], [4.29, 8.256, 23.3], [1.98, 3.028, 22.172], [6.792, 1.214, 15.912], [2.803, 8.282, 21.886], [1.692, 9.979, 22.255], [6.8, 7.87, 17.793], [4.342, 1.069, 23.552], [7.683, 2.933, 18.78], [6.825, 7.225, 15.209], [9.712, 8.048, 23.456], [0.46, 6.459, 23.76], [5.517, 8.244, 21.639], [2.881, 4.821, 21.945], [5.898, 3.045, 19.818], [5.868, 1.76, 24.56], [0.477, 4.907, 19.591], [9.681, 9.754, 19.041], [8.738, 2.979, 24.26], [7.016, 6.348, 22.362], [5.28, 5.054, 19.736], [8.126, 0.889, 22.831], [0.313, 4.854, 21.778], [4.41, 4.956, 23.454], [0.45, 8.196, 19.57], [9.646, 6.653, 19.861], [1.586, 9.991, 20.133], [8.756, 1.842, 19.871], [3.567, 3.033, 23.623], [6.66, 10.058, 20.189], [6.932, 6.54, 20.153], [0.809, 0.475, 17.604], [5.639, 6.785, 23.736], [2.82, 1.164, 22.031], [1.774, 6.483, 22.191], [6.303, 4.659, 16.109], [4.39, 9.681, 19.035], [6.099, 4.312, 24.24], [5.45, 2.814, 16.286], [7.032, 2.914, 13.007], [3.587, 4.41, 18.826], [5.742, 8.264, 19.605], [6.928, 2.826, 23.321], [1.756, 5.824, 12.069], [0.762, 4.45, 14.632], [7.973, 7.695, 13.828], [5.586, 1.523, 14.051], [0.158, 6.852, 15.956], [9.929, 0.235, 14.088], [9.929, 9.83, 17.196], [4.418, 6.829, 19.231], [9.244, 3.681, 15.423], [0.36, 4.512, 12.479], [7.354, 7.708, 12.189], [2.961, 6.4, 17.673], [3.075, 2.74, 14.486], [9.67, 7.87, 17.582], [8.286, 9.272, 14.085], [8.181, 1.762, 14.31], [0.2, 1.2, 19.695], [8.724, 0.297, 16.566], [6.524, 1.204, 18.062], [1.829, 3.12, 16.643], [6.229, 9.802, 15.959], [5.212, 3.764, 13.124]]}, "structure_after_r2SCAN": {"cell_angstrom": [10.5, 10.5, 30.0], "elements": "Si Si O O Si O Si O Si Si O O O O O O Si O O Si O O Si O O O O O Si O O O O Si O O Si Si O O Si O Si Si O O Si Si O O O O O O Si O O O O O O O Si O O Si O Si Si O O Si O O O O O O Hf O Hf O O O Hf O O O O O O O Hf O O Hf O O O Hf O Hf Hf Hf Hf O Hf O Hf Hf O Hf O O O O O Hf O O Hf Hf O O Hf Hf O O O O O O O O O Hf Hf O O O Hf O Hf Hf O O V O Lu Lu V O Lu Lu O Lu O O O O Lu O O O O O", "tags": "0101000011100001110111100100111111100110000111000101011000111001111011102221111221112111112212221111212212212112212121122121211112111222112111121111111111111111111111", "positions_angstrom": [[4.026, 0.804, 6.409], [8.694, 4.576, 10.406], [7.85, 9.579, 5.563], [8.074, 6.03, 10.133], [6.425, 9.243, 6.321], [7.815, 1.216, 8.777], [9.622, 6.257, 6.238], [5.628, 2.714, 9.056], [1.334, 9.626, 11.259], [3.984, 8.767, 12.055], [0.932, 8.05, 11.218], [0.784, 2.546, 5.718], [5.471, 4.987, 5.769], [0.204, 5.222, 5.538], [9.85, 6.064, 7.857], [6.113, 7.672, 9.824], [7.074, 2.321, 9.632], [2.289, 1.838, 9.728], [6.724, 6.075, 7.83], [6.627, 6.227, 9.408], [10.301, 4.649, 10.097], [3.516, 3.864, 10.437], [2.042, 6.912, 10.83], [9.876, 7.841, 5.891], [8.093, 5.905, 5.729], [0.231, 10.463, 12.045], [2.8, 4.302, 5.657], [1.184, 4.244, 7.731], [6.452, 8.243, 16.072], [7.011, 1.97, 11.185], [1.615, 6.282, 9.362], [0.446, 9.14, 15.412], [4.884, 7.788, 16.164], [4.681, 4.007, 9.355], [5.63, 5.132, 10.01], [3.598, 0.368, 7.942], [8.024, 10.09, 8.686], [2.709, 2.613, 11.086], [2.751, 9.807, 12.084], [4.524, 2.376, 6.253], [1.084, 0.961, 6.021], [5.212, 10.276, 5.937], [9.383, 9.387, 6.133], [6.721, 8.647, 10.938], [8.689, 4.09, 11.946], [4.19, 8.309, 13.614], [1.238, 4.073, 6.119], [2.177, 0.593, 8.731], [4.113, 4.438, 7.91], [1.231, 5.591, 17.459], [6.049, 7.687, 5.922], [1.706, 9.888, 9.692], [2.629, 0.649, 5.541], [7.895, 9.53, 10.227], [3.652, 8.334, 15.141], [6.734, 9.429, 7.923], [9.28, 9.691, 7.738], [1.032, 0.646, 7.609], [8.035, 3.595, 9.352], [3.527, 7.608, 10.989], [1.441, 2.984, 11.966], [10.432, 10.447, 5.44], [4.257, 4.004, 6.353], [5.432, 9.386, 11.588], [4.453, 5.062, 16.086], [4.485, 2.417, 13.403], [3.36, 9.79, 15.803], [0.467, 5.274, 8.751], [1.762, 3.062, 15.0], [9.639, 6.534, 13.663], [3.772, 1.843, 12.074], [6.55, 6.152, 6.236], [5.992, 9.769, 23.441], [8.458, 8.35, 22.098], [3.443, 9.892, 23.554], [7.626, 4.291, 14.361], [1.619, 3.04, 19.835], [0.726, 1.122, 21.575], [3.955, 3.189, 16.98], [0.466, 9.92, 23.597], [10.294, 1.346, 23.244], [2.198, 8.303, 17.868], [0.698, 8.233, 21.498], [0.582, 2.026, 14.669], [10.061, 4.683, 23.111], [8.513, 2.561, 16.639], [2.56, 7.189, 15.422], [6.912, 4.983, 17.77], [3.988, 1.494, 18.125], [9.39, 4.403, 18.715], [3.554, 6.55, 23.482], [8.482, 4.498, 21.927], [5.637, 1.005, 19.348], [1.058, 3.009, 23.391], [8.927, 6.375, 23.572], [7.214, 9.954, 21.871], [2.044, 6.455, 19.807], [9.112, 5.525, 16.273], [5.866, 5.022, 21.444], [8.688, 6.317, 18.107], [6.022, 1.294, 21.635], [2.981, 10.136, 17.741], [4.697, 8.232, 22.992], [2.387, 3.005, 21.865], [7.079, 1.191, 15.766], [3.21, 8.259, 21.578], [2.099, 9.956, 21.948], [7.14, 7.872, 17.514], [4.749, 1.046, 23.245], [8.03, 2.892, 18.522], [7.054, 7.101, 15.001], [10.119, 8.025, 23.149], [0.867, 6.435, 23.453], [5.921, 8.212, 21.35], [3.288, 4.797, 21.637], [6.22, 3.027, 19.519], [6.275, 1.736, 24.253], [0.792, 4.858, 19.317], [10.02, 9.696, 18.796], [9.145, 2.955, 23.953], [7.423, 6.324, 22.054], [5.627, 5.026, 19.445], [8.533, 0.865, 22.523], [0.723, 4.832, 21.485], [4.817, 4.933, 23.146], [0.787, 8.159, 19.312], [9.991, 6.624, 19.617], [1.955, 9.994, 19.833], [9.063, 1.82, 19.66], [3.973, 3.01, 23.315], [7.0, 10.032, 19.896], [7.29, 6.516, 19.85], [1.107, 0.448, 17.332], [6.046, 6.762, 23.428], [3.227, 1.141, 21.723], [2.181, 6.46, 21.884], [6.383, 4.88, 15.807], [4.714, 9.66, 18.79], [6.505, 4.288, 23.933], [5.866, 2.931, 16.163], [7.167, 2.873, 12.922], [3.931, 4.384, 18.546], [6.08, 8.25, 19.319], [7.334, 2.803, 23.013], [1.951, 5.817, 11.968], [0.998, 4.486, 14.582], [8.237, 7.502, 13.616], [5.733, 1.497, 13.978], [0.474, 6.735, 15.686], [10.116, 0.246, 13.998], [10.277, 9.73, 16.932], [4.767, 6.806, 18.98], [9.45, 3.661, 15.241], [0.426, 4.676, 12.446], [7.391, 7.687, 12.11], [3.237, 6.381, 17.498], [3.32, 2.734, 14.542], [9.999, 7.824, 17.312], [8.692, 9.014, 13.943], [8.374, 1.697, 14.116], [0.502, 1.168, 19.402], [9.007, 0.081, 16.271], [6.816, 1.138, 17.823], [2.024, 3.104, 16.594], [6.538, 9.759, 15.638], [5.347, 3.745, 13.052]]}, "run_times": ["melt and quench of 2 cells with the learned potential PET-MAD, 64 runs (166 atoms): 2,154 to 5,784 s each on 4 vCPUs (AMD EPYC, Intel Xeon).", "r²SCAN relaxation, 128 runs (166 atoms): 105 to 1,331 s each on 16 vCPUs (AMD EPYC, Intel Xeon).", "HSE06 single point, 4 runs (166 atoms): 448 to 877 s each on 16 vCPUs (AMD EPYC, Intel Xeon)."]}